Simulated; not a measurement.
{"formula": "ZrTiCo2", "space_group": "Cmcm", "property": "optical response and colour of a metal", "method": {"name": "r²SCAN", "program": "dft", "known_error": "In our tests on 21 metals, its reflectance near 633 nm missed the measured one by 4 percentage points in the median, but by 19 to 28 in copper, TiN and AuAl₂, and in an earlier test by 38 in VN."}, "notes": ["The spectrum is that of independent particles, without local fields or spin–orbit coupling. The free electrons' damping isn't calculated, but taken as 0.1 eV. The transitions between bands are smeared by 0.1 eV, and their lifetimes, which would smooth peaks and dips, are left out.", "A reflectance is a flat surface's at normal incidence, and the colour is that of its mirror reflection in daylight. They and ε are means over polarisations. The film is free-standing and has that mean ε, and the sunlight is AM1.5G. The sphere is far smaller than the wavelength, and a value for a range is a mean over photon energy.", "These are the figures of the magnetic order that is given, and can change much with that order. The plasma energy and colour can be far off if the moments are false.", "The lowest plasmon is taken as the first energy at which ε₁ rises through zero with an ε₂ under 2, or under 5 if that zero is sharp. The strongest peak of energy loss can lie far higher. Over 8 eV ε₁ often grazes zero, so the plasmon can be many eV wide, and another zero could have counted. Its energy hasn't been tested against measurement.", "The remaining notes are on the crystal's structure and ground state.", "r²SCAN puts the magnetic metals Cr, Fe and Co too low in energy beside many of their compounds, so one that has been made can seem unstable, most of all where that element is among its competing phases.", "r²SCAN can give a metal moments that are too large, or that the real one lacks, and can choose the wrong order."], "caution": "The crystal's structure or ground state is in some doubt; see the notes after the results.", "structure": {"cell": {"a": 6.225, "b": 8.822, "c": 4.364}, "sites": [["Zr", "4c", 0, 0.1306, 0.25], ["Ti", "4c", 0, 0.6189, 0.25], ["Co", "8g", 0.2388, 0.3789, 0.25]], "relaxed_in": "r²SCAN", "starting_structure": "a calculated one from the Alexandria database"}, "values": {"unscreened_plasma_energy_of_free_electrons_eV": 4.24, "least_unscreened_plasma_energy_over_polarisations_eV": 4.15, "polarisation_of_plasmon_and_onset": "none, as they are those of the mean ε", "lowest_plasmon_eV": 15.34, "interband_onset_eV": null, "reflectance_percent": {"450 nm": 52, "550 nm": 48, "633 nm": 48, "650 nm": 47}, "permittivity_at_633_nm": {"ε1": 11, "ε2": 19}, "interband_ε2": {"0.5 eV": 36, "0.75 eV": 22, "1 eV": 17, "1.25 eV": 13, "1.5 eV": 16, "2 eV": 19, "3 eV": 21, "5 eV": 10}, "colour_CIELAB": {"L*": 75, "a*": 0, "b*": -3, "C*": 3}, "sunlight_absorbed_by_an_opaque_piece_percent": 48, "daylight_through_a_10_nm_film_percent": 22, "width_of_hyperbolic_range_eV": 0.0, "absorption_of_a_small_sphere_in_water_um2_per_um3": {"400 to 700 nm": 9.6, "700 to 1350 nm": 6.5}, "mean_interband_ε2_from_800_to_2500_nm": 19}, "ground_state": {"method": "r²SCAN", "program": "dft", "energy_above_hull_meV_per_atom": 37, "magnetic_order": "ferromagnetic"}, "notes_on_the_results": {"notes": ["The free electrons' plasma energy is 4.24 eV (4.1 along a, 4.3 along b and 4.3 along c). The mean ε₁ first rises through zero at 1.15 eV, but with an ε₂ of 14 that is too damped to count as a plasmon. The lowest zero that is sharp, or has little loss, is the plasmon at 15.34 eV.", "Up to 8 eV, the mean ε₂ of the transitions between bands has a local peak of 22 at 2.7 eV. It is already over 1 at 0.3 eV, the lowest energy that is looked at, so no onset is given. A clear window, in which it stays under 1 just above the plasmon, is looked for only where the plasmon lies under 5 eV.", "Between 0.5 and 5 eV, a small sphere of it in water absorbs with its most prominent peak at 1.14 eV, where its cross-section for each volume is 8.3 μm² per μm³ and ε is −0.63 + 14i for the polarisation that absorbs most. By 5 eV that cross-section has risen further, to 52. The sphere's plasmon needs ε₁ near −3.5 and a small ε₂.", "From 3.46 eV to 3.55 eV, ε₁ is negative for one polarisation and positive for another. But to count as hyperbolic it has to be larger in size than ε₂ in both, and no such range is 0.05 eV wide. Within that stretch it comes nearest at 3.50 eV, where ε is −0.75 + 20i along a, 0.08 + 21i along b and 0.71 + 19i along c.", "The remaining notes are on the crystal's structure and ground state.", "The crystal's relaxation moved far from the starting structure.", "The crystal's relaxation began in space group P2_1/m with 8 atoms in the primitive cell, and ended within 0.03 Å of the higher symmetry of space group Cmcm."]}, "run_times": {"this_property": ["r²SCAN single point with independent-particle optics (8 atoms, 720 k-points, 141 bands, k·p interpolation between the k-points, spin-polarised): 2.0 min on 16 vCPUs (Intel Xeon)."]}}